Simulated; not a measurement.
{"formula": "PdF2", "space_group": "P2_1/c", "property": "refractive index and optical absorption", "method": {"name": "r²SCAN by independent particles, moved to HSE06's gap, without excitons, local fields, phonons or spin–orbit coupling", "program": "dft", "known_error": "In our tests on 54 crystals with direct gaps over 1.2 eV, it missed the refractive index measured below the gap by 3% on average, while Abbe numbers were about a quarter too high, and absorption near the edge was often only half the measured."}, "notes": ["If this gap lies between the filled and the empty d levels of Pd, excitations within that shell can absorb light far below it.", "The onsets share the error of HSE06's gap. We have no test on such crystals, and in our tests on nine compounds of Pd, Pt or Ir without moments, none an oxide, fluoride or chloride, HSE06 missed the measured gap by 0.3 eV on average, either way."], "caution": "Some of these results are doubtful; see the notes after them.", "structure": {"cell": {"a": 4.305, "b": 8.613, "c": 5.325, "beta": 113.16}, "sites": [["Pd", "4e", 0.2626, 0.13, -0.0116], ["F", "4e", -0.0313, 0.7053, 0.278], ["F", "4e", 0.4917, 0.043, 0.7579]], "relaxed_in": "r²SCAN", "starting_structure": "a calculated one from the Open Quantum Materials Database"}, "values": {"refractive_index_at_long_wavelengths": 1.88, "electronic_permittivity": 3.55, "refractive_index_at_589_nm": 1.99, "refractive_index_at_589_nm_by_polarisation": {"nearly perpendicular to the bc plane": 1.83, "at 8° from c": 2.06, "along b": 2.08}, "birefringence_at_long_wavelengths": 0.199, "birefringence_at_589_nm": 0.253, "abbe_number": 8.1, "onset_of_direct_absorption_at_1_per_μm_eV": 2.92, "onset_above_band_gap_eV": 0.07, "onset_of_direct_absorption_at_10_per_μm_eV": 3.09, "direct_absorption_at_589_nm_per_μm": 0, "efficiency_of_an_ideal_solar_cell_0.5_μm_thick_by_direct_absorption_percent": 5.4}, "ground_state": {"method": "r²SCAN", "program": "dft", "energy_above_hull_meV_per_atom": 113, "magnetic_order": "none"}, "notes_on_the_results": {"notes": ["Every transition is moved up by 1.85 eV, which makes the least direct gap 2.91 eV, as in HSE06. The band gap in HSE06 is 2.85 eV, and without phonons nothing is absorbed between the two.", "The transition across r²SCAN's least direct gap, at Γ, is forbidden or nearly so: its Kane energy 2|p|²/m is under 0.01 eV. No transition at that point up to 3.0 eV higher has a mean Kane energy of 1 eV.", "The polarisations' onsets lie close together: their spread, from where one reaches 1 per μm to where all do, is 0.07 eV.", "Up to 10 eV, the mean ε₂, smoothed by 0.1 eV, has 5 peaks, of which the lowest in energy and the most prominent are 2.3 at 3.3 eV, 3.1 at 4.3 eV, 5.2 at 7.9 eV and 4.1 at 8.7 eV.", "Sunlight (AM1.5G) offers 2.7 mA/cm² above the band gap of 2.85 eV, of which a film 500 nm thick on a mirror, with no reflection at its front, absorbs 2.3 by direct transitions. With only the radiative loss of a perfect absorber with that gap, a film's efficiency would be 5.4%. That is as uncertain as the absorption near the edge.", "The shift exceeds the gap that it corrects, so the strength of the absorption near the edge is uncertain. Local fields would lower the index and the absorption most for light polarised perpendicular to its layers. In our tests on four layered semiconductors, that index less the one within the layers was 0.2 to 0.6 too high, so a large birefringence may be half the real one, and a small one many times too small or of the wrong sign.", "Spin–orbit coupling, which is left out, narrows the band gap by 0.05 eV, and may move the onsets by as much.", "The remaining notes are on the crystal's structure and ground state.", "The crystal's relaxation moved far from the starting structure.", "The crystal lies 113 meV per atom above another structure of this formula, a measured one (COD 1008246) in space group Pa-3.", "Another structure of this formula, a measured one (COD 2310524) in space group P4_2/mnm, lies 111 meV per atom below the crystal.", "In our tests on compounds of Rh, Ir, Pd, Pt or Au with oxygen or a halogen, so narrow a gap in r²SCAN was typically 45 to 65% narrower than HSE06's, which may itself be too wide."]}, "run_times": {"this_property": ["HSE06 single point with band energies (12 atoms, 90 k-points, bands at 7 k-points): 30 s on 16 vCPUs (Intel Xeon).", "r²SCAN single point with independent-particle optics (12 atoms, 96 k-points, 123 bands, k·p interpolation between the k-points): 67 s on 4 vCPUs (Intel Xeon).", "r²SCAN single point with independent-particle optics (12 atoms, 96 k-points, 1 k-point for the optics, 37 empty bands): 21 s on 4 vCPUs (Intel Xeon).", "Together these used 14 vCPU-minutes."]}}